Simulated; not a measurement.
{"formula": "Ag2GaBSe4", "space_group": "I-4", "property": "electronic permittivity and Born charges", "method": {"name": "HSE06 perturbation theory, with the ions held, on the structure from r²SCAN", "program": "dft", "known_error": "In our tests of HSE06 on 19 crystals without moments, the electronic permittivity was typically 2% from the measured one, and at worst 35% too low."}, "notes": ["The indices and the reflectance, at normal incidence, hold well below the gap and above the vibrations, and the polarisability is by Clausius and Mossotti's relation. A single permittivity is a mean over directions, and the single index and the reflectance follow from the mean electronic permittivity. The principal indices are listed lowest first, and the birefringence is their spread.", "Tensors have x along a and y in the plane of a and b, and a Born tensor is that of the atom at its site's listed position, with a row for each direction of the field. An element's sites are numbered in the structure's order.", "The structure's stability wasn't tested in HSE06.", "The remaining notes are on the crystal's structure and ground state.", "r²SCAN puts Cu's and Ag's filled d levels too high, so such a compound's gap is typically 0.6 to 1.1 eV too narrow, and can close."], "caution": "Some of these results are doubtful; see the notes after them.", "structure": {"cell": {"a": 5.883, "c": 10.154}, "sites": [["Ag", "2a", 0, 0, 0], ["Ag", "2c", 0, 0.5, 0.25], ["Ga", "2b", 0, 0, 0.5], ["B", "2d", 0, 0.5, 0.75], ["Se", "8g", 0.1935, 0.2786, 0.6366]], "relaxed_in": "r²SCAN", "starting_structure": "a calculated one from the Alexandria database"}, "values": {"electronic_permittivity": 7.25, "refractive_index": 2.69, "principal_refractive_indices": [2.651, 2.712, 2.712], "birefringence": 0.061, "reflectance_below_the_gap": 0.21, "electronic_polarisability_Å3_per_formula_unit": 28.3, "electronic_permittivity_tensor": [[7.36, 0, 0], [0, 7.36, 0], [0, 0, 7.03]], "born_charges_e": [{"site": "Ag1", "mean": 1.14, "tensor": [[1.22, -0.08, 0], [0.08, 1.22, 0], [0, 0, 0.99]]}, {"site": "Ag2", "mean": 1.22, "tensor": [[1.43, 0.02, 0], [-0.02, 1.43, 0], [0, 0, 0.81]]}, {"site": "Ga", "mean": 2.77, "tensor": [[2.7, -0.22, 0], [0.22, 2.7, 0], [0, 0, 2.89]]}, {"site": "B", "mean": 1.73, "tensor": [[1.79, 0.4, 0], [-0.4, 1.79, 0], [0, 0, 1.6]]}, {"site": "Se", "mean": -1.71, "tensor": [[-1.62, 0.14, 0.2], [0.2, -1.95, -0.64], [0.2, -0.47, -1.57]]}]}, "ground_state": {"method": "r²SCAN", "program": "dft", "energy_above_hull_meV_per_atom": 29, "magnetic_order": "none"}, "notes_on_the_results": {"notes": ["Where the gap without exact exchange is narrow or closed, as it is here, HSE06's electronic permittivity can be far off."]}, "run_times": {"this_property": ["HSE06 single point (8 atoms, 4×4×4 k-mesh): 45 s on 16 vCPUs (AMD EPYC).", "HSE06 DFPT permittivity and Born charges with their ground state (8 atoms, 4×4×4 k-mesh, 4×4×4 k-mesh for the field's response in a reduced basis, 8×8×8 k-mesh for the sum of the electric susceptibility, 2×2×2 k-mesh for the exact exchange in that response): 8.7 min on 32 vCPUs (AMD EPYC).", "Together these used 4.8 vCPU-hours."]}}